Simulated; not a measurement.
{"formula": "CaZn3", "space_group": "Cmcm", "property": "orbital make-up of the electronic states", "method": {"name": "r²SCAN, with Löwdin's projections of the states", "program": "our DFT code", "known_error": "In our tests on 61 crystals, our DFT code and VASP agreed within 0.05 eV on a centre and 1 point on a share nine times in ten, but another choice of orbitals often changes a share by 10 to 60% of itself, and typically moves a centre by 0.1 eV, or by 0.3 for an early metal's d and 0.7 for a metal's p."}, "notes": ["Our DFT code projects the states on free atoms' orbitals, made orthogonal by Löwdin's method, and our own script averages over energy, so counts and shares are approximate.", "A shell's centre is the mean energy of the middle 80% of its filled states, over all its element's atoms, and its marks are the means around their 10% and 90% points. Its count includes its share of the bonds, so a formally empty shell has one too.", "In our tests against measurement (in arXiv:1505.05245 and arXiv:2007.11150), r²SCAN put the d states of Zn and Cd 1.6 to 3.2 eV too high.", "Energies are from the Fermi level, and states are counted down to −17 eV. A shell may have gaps between its marks, so its centre is a mean and needn't be a level. Weight in a distant band can pull a mark far out, and the centre too.", "Densities of states are of both spins, and are converged to about 5%, except beside narrow peaks and in dips. Those at the Fermi level are averaged over about 0.1 eV, so beside a steep edge they take in its tail.", "The empty d shell of Ca is projected on for the shares, and not for the counts.", "The d shell of Ca is wide enough to take in part of the neighbours' states, so its weight at the Fermi level can be too high."], "caution": "Some of these results are doubtful; see the notes after them.", "values": {"filled_shells": {"Zn 3d": {"electrons_per_atom": 10.0, "centre_eV": -7.39, "lower_mark_eV": -7.9, "upper_mark_eV": -6.9}}, "states_at_the_fermi_level_per_eV_per_atom": 0.47, "mean_states_per_eV_per_atom_in_ranges_from_the_fermi_level": {"−1.5 to 0 eV": 0.4, "−0.3 to 0 eV": 0.46, "0 to 0.3 eV": 0.49, "0 to 1.5 eV": 0.33}, "shares_at_the_fermi_level_percent": {"Ca 3d": 33, "Zn 3d": 1, "the rest": 66}, "states_at_the_fermi_level_per_eV_per_atom_of_its_element": {"Ca 3d": 0.63, "Zn 3d": 0.006}}, "structure": {"cell": {"a": 4.379, "b": 10.005, "c": 6.835}, "sites": [["Ca", "4c", 0, 0.0784, 0.25], ["Zn", "4c", 0, 0.7847, 0.25], ["Zn", "8f", 0, 0.3691, 0.0623]], "relaxed_in": "r²SCAN", "starting_structure": "a calculated one from the Alexandria database"}, "ground_state": {"method": "r²SCAN", "program": "our DFT code", "energy_above_hull_meV_per_atom": 28, "magnetic_order": "none"}, "notes_on_the_results": {"notes": ["Within 1.5 eV of the Fermi level the density of states, per eV and atom and averaged over about 0.1 eV, is highest (0.51) at −0.45 eV. It stays above half of that from −1.23 to +0.88 eV. Within 1.5 eV of the Fermi level it is lowest (0.20) at +1.15 eV.", "The rest of the states lies in shells that aren't named, such as most elements' outer s, or in no orbital, as between the atoms. At the Fermi level it is so large that the named shells are a poor description. Most metals' empty p shells aren't projected on, so their neighbours' counts and shares take in part of that weight."]}, "run_times": {"this_property": ["Our DFT code, r²SCAN single point with density of states, 2 runs (8 atoms, 405 k-points, 2,560-point k-mesh for the density of states): 16 to 21 s each on 16 vCPUs (AMD EPYC).", "Of these, the runs added for the analysis of the shells (methods run: r²SCAN) used 4.3 vCPU-minutes.", "Of these, the runs added for the analysis of the Fermi level (methods run: r²SCAN) used 5.6 vCPU-minutes.", "A calculation may also rest on runs that weren't added for it."]}}